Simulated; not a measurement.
{"formula": "MgAl2Se4", "space_group": "I-4", "property": "piezoelectric response", "method": {"name": "r²SCAN+rVV10, from the Berry phases and stresses of strained cells, the Born charges and the vibrations at Γ, at 0 K, with the response to a field in r²SCAN", "program": "dft", "known_error": "In our tests of r²SCAN on three crystals like wurtzite, d₃₃ was 2 to 20% from the measured one, and a soft crystal's coefficients, or those whose electrons' and atoms' parts largely cancel, can be much further off."}, "notes": ["The coefficients are the independent ones of one domain, in Voigt's notation, with x along a and y in the plane of a and b. e is for a held strain, and d for a free crystal. Both change sign in the inverted crystal.", "The remaining notes are on the crystal's structure and ground state.", "The gap in r²SCAN+rVV10 is typically 20 to 30% too narrow, by our tests."], "values": {"largest_longitudinal_e_C_per_m2": 0.22, "largest_longitudinal_d_pC_per_N": 3.7, "largest_shear_d_pC_per_N": 9.2, "size_of_hydrostatic_d_pC_per_N": 0.0, "largest_longitudinal_g_mV_m_per_N": 55.6, "largest_thickness_coupling_k2_percent": 0.9, "largest_shear_thickness_coupling_k2_percent": 2.0, "largest_clamped_film_e31f_C_per_m2": 0.23, "largest_harvesting_figure_GPa": 0.76, "e_C_per_m2": {"e14": 0.17, "e15": -0.03, "e31": -0.04, "e36": 0.22}, "d_pC_per_N": {"d14": 5.0, "d15": -1.0, "d31": -1.7, "d36": 8.5}, "elastic_constants_GPa": {"C11": 58.1, "C12": 26.0, "C13": 35.1, "C33": 56.8, "C44": 33.4, "C66": 27.1, "C16": 1.9}}, "structure": {"cell": {"a": 5.733, "c": 10.701}, "sites": [["Mg", "2a", 0, 0, 0], ["Al", "2b", 0, 0, 0.5], ["Al", "2c", 0, 0.5, 0.25], ["Se", "8g", 0.2341, 0.2389, 0.6343]], "relaxed_in": "r²SCAN+rVV10", "starting_structure": "a calculated one from the Alexandria database"}, "ground_state": {"method": "r²SCAN+rVV10", "program": "dft", "energy_above_hull_meV_per_atom": 0, "magnetic_order": "none"}, "notes_on_the_results": {"notes": ["The longitudinal e is largest in size along (x, y, z) = (0.52, 0.63, 0.58), at +0.22 C/m². Of that, −0.50 comes from the electrons with the atoms held, and +0.72 from the atoms' shifts.", "A plate's most nearly longitudinal thickness vibration has a coupling k² of up to 0.9%, with the plate's normal along (x, y, z) = (0.52, 0.66, 0.55). Along it, the static permittivity with the cell held is 7.4, and the stiffness against stretching is 81 GPa. A shear thickness vibration's k² is up to 2.0%, with the normal along (x, y, z) = (−0.08, 0.73, 0.68). Its motion is along (x, y, z) = (0.99, 0.08, 0.08), with an e of 0.20 C/m² in size and a stiffness at zero field of 29.4 GPa. The static permittivity along that normal is 7.5.", "In a film that its substrate holds in the plane, the transverse coefficient e₃₁,f, which is the charge on its faces for a stretch in the plane, is up to 0.23 C/m² in size, with the film's normal along c. With that normal, e₃₁,f is −0.23 C/m² for a stretch along (x, y, z) = (0.76, −0.64, 0.00), against +0.23 for one across that. Of the −0.23, +0.46 comes from the electrons with the atoms held, and −0.69 from the atoms' shifts, to which the vibration at 319 cm⁻¹ (72% Al and 26% Se, by kinetic energy) gives −0.46. The harvesting figure e₃₁,f²/ε is up to 0.76 GPa, with the normal along c, where the film's relative permittivity is 7.7.", "In size, the largest longitudinal d is 3.7 pC/N, along (x, y, z) = (0.49, 0.65, 0.58). The largest voltage coefficient g of a plate with electrodes on its faces, which is d over the free crystal's permittivity, both along its normal, is 55.6 mV m/N, along (x, y, z) = (0.49, 0.66, 0.57). The largest shear coefficient of any cut is 9.2 pC/N in size, with the field along c, and the shear in the plane normal to the field. The crystal isn't polar, so an equal pressure on all sides gives no polarisation."]}, "run_times": {"this_property": ["r²SCAN+rVV10 finite-difference Γ-point phonons with their ground state (7 atoms, 4×4×4 k-mesh): 68 s on 16 vCPUs (Intel Xeon).", "r²SCAN DFPT permittivity and Born charges with their ground state (7 atoms, 4×4×4 k-mesh, further k-points of its own for the field's response): 45 s on 4 vCPUs (Intel Xeon).", "r²SCAN+rVV10 single point with Berry-phase polarisation, 5 runs (7 atoms, 5×5×5 k-mesh): 13 to 32 s each on 4 vCPUs (Intel Xeon), summing to 2.0 min.", "Together these used 29 vCPU-minutes."]}}